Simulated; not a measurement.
{"formula": "Li3GaSiO5", "space_group": "Pna2_1", "property": "Pockels effect", "method": {"name": "r²SCAN perturbation theory for χ⁽²⁾, the Raman tensors, the Born charges and the vibrations at Γ, in a clamped cell at 0 K and at low optical frequency", "program": "The DFT code, with our own scripts for combining those by Veithen, Gonze and Ghosez's formula", "known_error": "In our tests on ten bulk crystals with gaps over 1.5 eV in r²SCAN, a main entry was typically 16% from the measured one and 0.6 to 1.3 times it, but three or four times off against films of AlN and GaN, and other entries were rougher."}, "notes": ["r is in Voigt's notation, with x, y and z along a, b and c. Symmetry gives the entries that aren't listed, and all change sign in the inverted crystal.", "Each largest value is over all polarisations of the light and directions of the field. The field's sense, which isn't given, is the one that makes r positive, and its parts' signs follow that.", "A field E changes the refractive index n by −n³rE/2.", "The remaining notes are on the crystal's structure and ground state.", "The gap in r²SCAN is typically 20 to 30% too narrow, by our tests."], "structure": {"cell": {"a": 5.376, "b": 15.544, "c": 4.846}, "sites": [["Li", "4a", 0.1647, 0.0053, 0], ["Li", "4a", 0.167, 0.593, 0.0032], ["Li", "4a", 0.1776, 0.1952, 0.0035], ["Ga", "4a", 0.1684, 0.8009, 0.0049], ["Si", "4a", 0.1665, 0.4024, 0.9997], ["O", "4a", 0.119, 0.6015, 0.4017], ["O", "4a", 0.1597, 0.2034, 0.4076], ["O", "4a", 0.1821, 0.3949, 0.3427], ["O", "4a", 0.1838, 0.9859, 0.3994], ["O", "4a", 0.1867, 0.8132, 0.3876]], "relaxed_in": "r²SCAN", "starting_structure": "a calculated one from the Materials Project"}, "values": {"largest_r_pm_per_V": 1.64, "largest_n3r_pm_per_V": 7.75, "largest_n3r_over_the_permittivity_along_the_field_pm_per_V": 1.11, "of_the_largest_r": {"light_polarised": "along c", "field": "along c", "electrons_part_pm_per_V": 0.3, "ions_part_pm_per_V": 1.34, "clamped_permittivity_along_the_field": 6.96, "vibrations_that_give_most": [{"frequency_cm-1": 382, "part_pm_per_V": 0.71, "kinetic_energy": "70% on Li and 25% on O"}, {"frequency_cm-1": 572, "part_pm_per_V": 0.55, "kinetic_energy": "63% on O and 25% on Si"}]}, "r_pm_per_V": {"r33": 1.64, "r42": -0.55, "r23": -0.36, "r51": -0.27, "r13": -0.13}, "electrons_parts_pm_per_V": {"r33": 0.3, "r42": -0.08, "r23": -0.08, "r51": 0.07, "r13": 0.08}, "ions_parts_pm_per_V": {"r33": 1.34, "r42": -0.47, "r23": -0.28, "r51": -0.35, "r13": -0.2}, "refractive_indices_for_light_polarised": {"along a": 1.663, "along b": 1.649, "along c": 1.678}}, "ground_state": {"method": "r²SCAN", "program": "dft", "energy_above_hull_meV_per_atom": 0, "magnetic_order": "none"}, "notes_on_the_results": {"notes": ["The electrons' response keeps r²SCAN's own gap, which is about 4.6 eV on its k-mesh, though a mesh can miss the band edges. The cell is clamped, as above its acoustic resonances, so the part that a piezoelectric strain adds is left out.", "The product n³r is largest for about the same light and field as r.", "The ratio of n³r to the clamped permittivity along the field is largest for about the same light and field as r."]}, "run_times": {"this_property": ["r²SCAN DFPT Raman tensors and χ⁽²⁾ with their ground state (40 atoms, 12 k-points, 40-point k-mesh for the density and further k-points of its own for the field's response): 64 s on 16 vCPUs (AMD EPYC).", "r²SCAN DFPT Γ-point phonons, permittivity and Born charges with their ground state (40 atoms, 24 k-points, further k-points of its own for the field's response): 4.0 min on 16 vCPUs (Intel Xeon).", "Together these used 81 vCPU-minutes."]}}